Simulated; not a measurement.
{"formula": "Tl2HgSnSe4", "space_group": "I-42m", "property": "Bader charges", "method": {"name": "r²SCAN+rVV10, with Bader's analysis of the density", "program": "our DFT code", "known_error": "In our tests on over 100 crystals, our DFT code's and VASP's mean charges of an element differed by 0.01 e in the median, and by about 0.3 e at most, in perchlorates, where our DFT code's match a calculation with all the electrons."}, "notes": ["A Bader charge is not an oxidation state: in a salt it's usually smaller, and in an alloy it also counts how the atoms share the space.", "Our own script averages the atoms' charges, and gives any maximum of the density on a bond between two like atoms of a non-metal or metalloid to those atoms.", "The values leave out spin–orbit coupling.", "The remaining notes are on the crystal's structure and ground state.", "Without spin–orbit coupling, a narrow gap in r²SCAN+rVV10 of a compound of Sb, Te, Hg or Tl can be too wide as well as too narrow."], "values": {"mean_charges_e": {"Tl": 0.58, "Hg": 0.42, "Sn": 1.27, "Se": -0.71}, "mean_basin_volumes_Å3": {"Tl": 27.9, "Hg": 24.3, "Sn": 19.6, "Se": 30.9}}, "structure": {"cell": {"a": 8.029, "c": 6.931}, "sites": [["Tl", "4c", 0, 0.5, 0], ["Hg", "2a", 0, 0, 0], ["Sn", "2b", 0, 0, 0.5], ["Se", "8i", 0.1749, 0.1749, 0.2681]], "relaxed_in": "r²SCAN+rVV10", "starting_structure": "a calculated one from the Materials Project"}, "ground_state": {"method": "r²SCAN+rVV10", "program": "our DFT code", "energy_above_hull_meV_per_atom": 0, "magnetic_order": "none"}, "run_times": {"this_property": ["Our DFT code, r²SCAN+rVV10 single point with Bader charges (8 atoms, 192 k-points): 36 s on 4 vCPUs (AMD EPYC)."]}}